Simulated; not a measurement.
{"formula": "Pb2ZrTiO6", "space_group": "R3m", "property": "point defect", "of": {"defect": "Sb on Ti's site"}, "method": {"name": "DD-RSH-CAM supercell at one k-point, with the atoms relaxed from where r²SCAN left them after a search in PBEsol, and corrected for its size, with r²SCAN's changes of energy in a larger supercell of 130 atoms", "program": "Our DFT code for the hybrid's energies, with VASP 6.6.1 for the search and the defect's orbitals, our DFT code for the band gap and the permittivities, and pydefect 0.10.1 for the correction", "known_error": "Seventeen donors' levels were 0.19 eV from measured ones on average, but the six deeper than 0.1 eV were 0.4 off and the worst 1.7; those tests had no larger supercell and no relaxation in the hybrid. This method failed a later check on impurities of many sorts, though it would have passed without the cases in Ge. It missed 6 of 24 measured levels, and we allowed at most a fifth. With each missed one put at a band edge, it was off by 19% of the gap on average, and a guess of mid-gap by 28%. That leaves out 82 more, which it hadn't settled or hadn't been run for. Of the 17 in hosts other than Ge it missed 3, and was off by 14%, against that guess's 25%. Those checks against measurement, and any on this hybrid's levels in the notes, took its energies from VASP, and weren't repeated with our DFT code's, which are used here."}, "notes": ["Charges from +1 to −1 were calculated, in a supercell of 60 atoms whose images lie 10.0 Å apart. There, at one mean-value k-point, away from Γ, VASP relaxed 14 defect structures with PBEsol, and then, with r²SCAN, the best at each charge that the defect held. A relaxation stops, often at its first step in the second functional, once it is predicted to gain under 4 meV more in the first or 8 meV in the second, and that gain is counted. One that runs out of steps may have up to 50 meV left. The size correction (after Kumagai and Oba) uses a static permittivity of 30 to 171 by axis.", "Only the nearest neighbours are listed, so longer bonds may be left out.", "The remaining notes are on the crystal's structure and ground state.", "In a wide-gap oxide of Ti, V, Nb, Ta, Mo or W, the gap in r²SCAN is typically 0 to 15% below the measured edge of absorption, by our tests."], "caution": "Some of these results are doubtful; see the notes after them.", "structure": {"cell": {"a": 5.735, "c": 14.245}, "sites": [["Pb", "3a", 0, 0, 0], ["Pb", "3a", 0, 0, 0.4975], ["Zr", "3a", 0, 0, 0.7296], ["Ti", "3a", 0, 0, 0.2297], ["O", "9b", 0.1667, 0.8333, 0.2936], ["O", "9b", 0.1768, 0.8232, 0.7987]], "relaxed_in": "r²SCAN", "starting_structure": "a calculated one from the Materials Project"}, "values": {"host_band_gap_eV": 4.4, "stable_charges": null, "transition_levels": [{"charges": "+1/0", "above_valence_band_eV": 3.25, "below_conduction_band_eV": 1.15}, {"charges": "0/-1", "above_valence_band_eV": null, "below_conduction_band_eV": null}], "capture_of_a_carrier": {"charge_before": 0, "captures": "hole", "zero_phonon_line_eV": 3.25, "relaxation_energy_eV": 0.85, "mean_phonon_energy_meV": 79, "huang_rhys_factor": null, "classical_barrier_to_nonradiative_capture_eV": null, "emission_peak_if_radiative_eV": 2.39, "emission_width_at_300_K_eV": 0.64}}, "ground_state": {"method": "r²SCAN", "program": "our DFT code", "energy_above_hull_meV_per_atom": 31, "magnetic_order": "none"}, "notes_on_the_results": {"notes": ["VASP then relaxed the perfect cell and four of the defect's structures in DD-RSH-CAM, on the same lattice. The perfect cell's atoms moved by up to 0.05 Å, which gained 0.18 eV, and the defect's structures were given the same moves beforehand. The valence-band top is the perfect cell's highest level, moved by r²SCAN's step from its k-point to the true top. The gap of 4.40 eV is DD-RSH-CAM's by our DFT code on r²SCAN's structure, plus the 0.03 eV by which relaxing widened it at the cell's k-point. These values leave out spin–orbit coupling, which narrows the ground state's gap by 0.04 eV. DD-RSH-CAM's share of exact exchange falls from 100% at short range to 16% at long range, which is the inverse of the crystal's electronic permittivity, and is half way between at 0.3 Å. Where a band edge is made of d levels whose shell isn't full, DD-RSH-CAM's gap can be far too wide: by 1 to 3 eV in the monoxides from MnO to NiO (Liu et al., 2020, J. Phys.: Condens. Matter 32, 015502). In our tests it is 0.7 eV too wide in TiO₂, whose shell is empty, and in LiCoO₂, whose cobalt has no moment, it is 6.5 eV where HSE06 gives 4.2. Our DFT code then relaxed each of VASP's DD-RSH-CAM supercells further, with its own PAW files, starting from VASP's spins, and sought no other spin. The hybrid's structures, energies and forces, the potentials for its size corrections and the perfect cell's moves, gain and levels are all our DFT code's. VASP's runs give only the shapes and heights of the defect's orbitals, which decide whether a state counts, and the atoms' shares of the spin.", "The study in r²SCAN has these doubts. At a charge of −1, but for the move of the conduction-band bottom to HSE06's, electrons are bound hardly more deeply than in the perfect crystal, if at all, and may lie on the host. So that charge isn't counted. The charge 0 misses being stable by 0.20 eV. But its electron is taken to move with the conduction-band bottom from r²SCAN to HSE06, which adds 0.46 eV, while those at −1 aren't, in much the same structure. So it may be stable, and its energy and levels aren't settled. Whether a charge more negative than 0 is stable isn't known, since that turns on an energy that this method can't give. The hybrid started only from its structures, so a level beside a charge of −1 isn't settled here either.", "With r²SCAN, VASP also relaxed the states that are stable or nearly so in a larger supercell, of 130 atoms whose images lie 12.8 Å apart, and corrected them likewise. That changed their energies by +0.03 eV at +1, −0.02 eV at 0 and −0.11 eV at −1. DD-RSH-CAM wasn't run in that cell, and its energies at those charges are given the same changes.", "As the Fermi level rises through the gap, the defect's charge seems to go from +1 to 0, then −1. (+1/0) lies 3.25 eV above the valence-band top and 1.15 eV below the conduction-band bottom. (0/−1) isn't settled, and came out 3.67 eV above the valence-band top and 0.73 eV below the conduction-band bottom.", "Counting from the valence-band top, the study from r²SCAN's energies, in HSE06's gap of 3.9 eV, has (+1/−1) at 3.23 eV. That puts (+1/−1) 0.65 eV below HSE06's conduction-band bottom. Not all of that study's levels are settled.", "At a charge of +1, it has 6 O at 1.95 to 2.00 Å, where Ti had 6 O at 1.86 to 2.11 Å. At a charge of 0, with one unpaired electron and 96% of the atoms' spin on one Ti, it has 6 O at 1.95 to 2.00 Å, where Ti had 6 O at 1.86 to 2.11 Å. At a charge of −1, it has 5 O at 2.04 to 2.24 Å, where Ti had 6 O at 1.86 to 2.11 Å (of which 1 O is now 2.51 Å away).", "At a charge of 0 the defect can capture a hole from the valence-band top, which frees 3.25 eV. The atoms then move, by 3.2 amu^½ Å in mass-weighted distance, and give 0.85 eV to phonons, so the emission peaks at 2.39 eV. Of that relaxation, 0.07 eV is the correction for the cell's size, mostly for the ions' polarisation beyond it. The motion and its forces are only those within the cell. By the forces that set off that motion, the phonons' mean energy is 79 meV. That makes the band 0.61 eV wide at half its height in the cold, and 0.64 eV at 300 K. The classical barrier to capture and the Huang–Rhys factor are too sensitive to the small forces that were left on the initial structure to be given. Any error in DD-RSH-CAM's gap passes into these energies. Stiff modes rule the phonons' mean energy, so a Huang–Rhys factor made from it would be a lower bound. This hybrid's light wasn't checked against measurement.", "This defect has no settled list of stable charges in r²SCAN, HSE06 or DD-RSH-CAM, so the functionals aren't compared on those, or on whether it has donor or acceptor levels. The one level that can be compared is (+1/0): HSE06 and DD-RSH-CAM put it 82% and 74% of the way up their gaps, and differ by 8% of the gap. Levels that aren't settled in r²SCAN, HSE06 or DD-RSH-CAM are left out of this comparison, and the functionals may differ more on those. These results aren't independent: each hybrid starts from r²SCAN's structures and spins and tries no other charge, and r²SCAN takes HSE06's band edges.", "The remaining notes are on the crystal's structure and ground state.", "Another structure of this formula, one from the Materials Project in space group P4mm, lies 10 meV per atom below the crystal."]}, "run_times": {"this_property": ["Our DFT code, r²SCAN DFPT permittivity and Born charges with their ground state (10 atoms, 4×4×4 k-mesh, further k-points of its own for the field's response): 16 s on 4 vCPUs (AMD EPYC).", "Our DFT code, RPA@r²SCAN dielectric matrix at one q-point with its ground state (10 atoms, 4 k-points, 1,214 empty bands, 150 eV screening cutoff): 10 s on 16 vCPUs (AMD EPYC).", "Our DFT code, DD-RSH-CAM single point (10 atoms, 50 k-points): 21 s on 16 vCPUs (AMD EPYC).", "Our DFT code, DD-RSH-CAM's screened stand-in single point with band energies (10 atoms, 50 k-points, bands at 3 k-points): 44 s on 16 vCPUs (AMD EPYC).", "Our DFT code, r²SCAN single point (10 atoms, 4×4×4 k-mesh): 6 s on 4 vCPUs (AMD EPYC).", "Our DFT code, HSE06 single point with band energies (10 atoms, 50 k-points, bands at 3 k-points): 34 s on 16 vCPUs (AMD EPYC).", "Our DFT code, r²SCAN single point with band energies (10 atoms, 5×5×5 k-mesh, bands at 4 k-points): 7 s on 4 vCPUs (AMD EPYC).", "Our DFT code, r²SCAN DFPT Γ-point phonons, permittivity and Born charges with their ground state (10 atoms, 4×4×4 k-mesh, further k-points of its own for the field's response): 17 s on 16 vCPUs (AMD EPYC).", "Our DFT code, r²SCAN DFPT Γ-point phonons with their ground state (10 atoms, 320 k-points): 36 s on 16 vCPUs (AMD EPYC).", "pydefect, finite-size charge corrections, 24 runs: 2 to 3 s each on 4 vCPUs, summing to 52 s.", "pydefect, finite-size charge corrections, 3 runs: 2 to 3 s each on 16 vCPUs, summing to 7 s.", "Our DFT code, DD-RSH-CAM single point of a supercell (60 atoms, 1 k-point): 8.1 min on 4 vCPUs (Intel Xeon).", "Our DFT code, DD-RSH-CAM single point of a supercell (60 atoms, 1 k-point): 42 s on 16 vCPUs (Intel Xeon).", "Our DFT code, DD-RSH-CAM further relaxation of a supercell's atoms, 5 runs (60 atoms, 1 k-point): from 21 min (4 steps) to 2.8 h (spin-polarised, 5 steps) on 4 vCPUs (Intel Xeon), summing to 5.9 h.", "Our DFT code, DD-RSH-CAM further relaxation of a supercell's atoms (60 atoms, 1 k-point, 8 steps): 10 min on 16 vCPUs (Intel Xeon).", "Its runs, timed or not, include those on the perfect crystal, and the semilocal search for the defect's structures."]}}